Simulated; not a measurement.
{"material": "amorphous Fe₈₄B₁₁Co₅", "nominal_atomic_percent": {"B": 11.0, "Co": 5.0, "Fe": 84.0}, "how_its_cells_were_made": "The learned potential PET-OMat-S 1.0 cooled 4 melts of about 100 atoms (starting temperature 2500 to 2600 K) at 69 to 200 K/ps, with its pressure corrected to DFT's, to 45% of their starting temperature, and then to 300 K in a few ps. VASP, in r²SCAN at one k-point, with collinear spin from a ferromagnetic start, then relaxed each glass's atoms and volume at 0 K. So fast a quench leaves more disorder than a real glass has, and the composition may really crystallise or unmix.", "cell": "Number 3 of 4. One cell's values scatter about the glass's.", "atoms_in_the_cell": {"B": 11, "Co": 5, "Fe": 84}, "structure": {"method": "A learned potential's quench, relaxed in r²SCAN by VASP.", "cubic_cell_side_angstrom": 10.411, "positions_angstrom": {"B": [[5.96, 5.6, 7.64], [6.45, 8.99, 9.32], [0.9, 4.34, 9.26], [0.96, 0.48, 3.6], [7.83, 2.23, 9.51], [10.39, 10.36, 4.94], [4.05, 3.33, 3.33], [2.77, 7.66, 10.07], [2.79, 2.72, 6.52], [0.92, 9.08, 1.33], [1.38, 5.44, 5.6]], "Co": [[7.14, 4.89, 2.82], [5.04, 10.19, 0.71], [5.49, 9.43, 2.94], [4.36, 2.08, 5.33], [4.68, 8.13, 9.63]], "Fe": [[8.39, 8.06, 9.71], [9.75, 5.87, 5.61], [0.31, 10.22, 7.18], [3.93, 6.44, 8.13], [7.47, 0.2, 9.83], [1.52, 1.43, 5.43], [8.05, 8.94, 3.33], [8.83, 3.83, 4.15], [6.52, 6.37, 9.57], [1.93, 9.38, 5.17], [6.13, 8.98, 5.25], [8.15, 5.86, 7.79], [10.03, 8.37, 5.46], [4.18, 10.32, 4.71], [7.33, 2.64, 2.32], [6.67, 0.83, 4.2], [2.82, 3.58, 9.72], [3.29, 6.09, 5.53], [7.35, 4.18, 0.2], [2.75, 9.59, 0.27], [7.88, 7.49, 5.7], [0.76, 2.72, 0.17], [9.9, 7.61, 7.77], [9.35, 4.45, 1.66], [8.97, 1.91, 0.85], [4.03, 8.61, 6.58], [5.83, 0.45, 6.85], [9.55, 5.89, 9.85], [7.92, 6.52, 1.29], [9.51, 1.78, 5.48], [9.33, 3.52, 9.16], [0.19, 5.15, 7.6], [4.83, 4.23, 6.51], [5.91, 2.03, 10.35], [2.48, 4.57, 7.39], [1.56, 7.18, 6.71], [6.18, 7.88, 7.68], [7.18, 5.07, 5.47], [6.89, 3.64, 8.11], [1.51, 6.42, 9.13], [0.93, 0.71, 1.44], [3.05, 0.53, 6.95], [9.21, 9.64, 1.08], [6.67, 8.48, 1.01], [0.36, 2.63, 3.04], [1.93, 0.85, 9.17], [7.14, 0.37, 1.79], [3.15, 5.6, 2.68], [10.1, 7.24, 1.43], [1.96, 7.39, 1.64], [0.47, 8.78, 9.77], [2.34, 8.83, 8.26], [2.68, 3.87, 4.67], [0.57, 3.62, 5.57], [4.24, 7.91, 1.52], [8.33, 10.18, 5.56], [5.0, 5.29, 3.97], [8.43, 1.44, 7.66], [9.88, 0.7, 9.39], [2.63, 9.64, 2.69], [0.14, 9.02, 3.19], [8.12, 9.33, 7.71], [2.71, 1.57, 3.39], [5.04, 4.42, 9.33], [2.49, 3.39, 1.91], [3.39, 1.51, 0.6], [5.5, 6.68, 5.87], [9.16, 0.78, 3.18], [6.96, 2.42, 6.02], [1.16, 5.11, 0.87], [4.93, 1.45, 2.53], [0.81, 2.5, 7.76], [3.97, 7.84, 4.01], [1.43, 7.17, 4.14], [3.51, 5.79, 0.21], [5.96, 3.24, 4.09], [4.27, 2.34, 8.1], [4.49, 10.38, 8.87], [6.44, 7.17, 3.46], [0.7, 5.04, 3.42], [8.98, 6.51, 3.54], [5.03, 3.72, 1.53], [8.91, 3.72, 6.74], [5.57, 5.99, 1.36]]}}, "density": {"method": "The volume that VASP's r²SCAN gave after the learned potential's quench.", "known_error": "Against 31 measured amorphous metals it was 3% high on average, and its root-mean-square error in a change was 9%.", "g_per_cm3": 7.51}}